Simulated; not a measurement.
{"formula": "LiSrLaO3", "space_group": "Pnma", "property": "effective masses", "method": {"name": "r²SCAN without spin–orbit coupling or phonons, as the bare bands' conductivity masses, averaged over each edge's carriers at 300 K", "program": "The DFT code and BoltzTraP2 26.3.1", "known_error": "We have no test on bands as narrow as its holes', whose masses depend strongly on the functional, and whose real carriers often hop as small polarons, while in our tests the electrons' masses of 12 semiconductors were 8% off HSE06's."}, "notes": ["A carrier's mass is the harmonic mean over directions.", "The distance to the next band is the least at one k-point, among the states within 0.1 eV of the edge.", "The remaining notes are on the crystal's structure and ground state.", "The gap in r²SCAN is typically 20 to 30% too narrow, by our tests."], "values": {"electron_mass_mₑ": 1.2, "electron_masses_by_direction_mₑ": {"along b": 0.9, "along c": 1.4, "along a": 1.7}, "electron_density_of_states_mass_mₑ": 1.2, "effective_density_of_conduction_states_at_300_K_per_cm3": 3.4e+19, "conduction_bottom_at": "Γ", "distance_to_the_next_conduction_band_eV": 0.09, "hole_mass_mₑ": 3.5, "hole_masses_by_direction_mₑ": {"along c": 2.8, "along a": 3.2, "along b": 5.6}, "hole_density_of_states_mass_mₑ": 4.6, "effective_density_of_valence_states_at_300_K_per_cm3": 2.5e+20, "valence_top_at": "Γ", "distance_to_the_next_valence_band_eV": 0.0}, "structure": {"cell": {"a": 6.897, "b": 3.582, "c": 13.442}, "sites": [["Li", "4c", 0.1272, 0.25, 0.1358], ["Sr", "4c", 0.0857, 0.25, 0.7183], ["La", "4c", 0.2467, 0.25, 0.4575], ["O", "4c", 0.0051, 0.25, 0.9025], ["O", "4c", 0.1834, 0.25, 0.2783], ["O", "4c", 0.3677, 0.25, 0.0631]], "relaxed_in": "r²SCAN", "starting_structure": "a calculated one from the Open Quantum Materials Database"}, "ground_state": {"method": "r²SCAN", "program": "dft", "energy_above_hull_meV_per_atom": 0, "magnetic_order": "none"}, "run_times": {"this_property": ["r²SCAN single point with band energies, 6 runs (24 atoms, 30 k-points): from 14 s (bands at 42 k-points) to 1.8 min (bands at 320 k-points) on 16 vCPUs (Intel Xeon), summing to 4.8 min.", "BoltzTraP2, band interpolation and Boltzmann transport (24 atoms, 10 bands, 517 irreducible k-points): 14 s on 4 vCPUs (Intel Xeon).", "Together these used 78 vCPU-minutes."]}}